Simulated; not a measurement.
{"material": "amorphous Ge₁₅Te₈₅", "nominal_atomic_percent": {"Ge": 15.0, "Te": 85.0}, "how_its_cells_were_made": "A learned potential (a NEP) cooled 6 melts of about 100 atoms (starting temperature 1200 K) at 0.7 K/ps, under 0.3 GPa, and another, PET-MAD, annealed them. VASP, in r²SCAN+rVV10 without spin, then relaxed each glass's atoms and volume at 0 K. The melts were cooled under a load, which was chosen to bring six trial glasses near their measured densities. So fast a quench leaves more disorder than a real glass has, and the composition may really crystallise or unmix.", "cell": "Number 4 of 6. One cell's values scatter about the glass's.", "atoms_in_the_cell": {"Ge": 15, "Te": 85}, "structure": {"method": "A learned potential's quench, last relaxed in r²SCAN+rVV10 by our DFT code.", "cubic_cell_side_angstrom": 15.336, "positions_angstrom": {"Ge": [[11.75, 11.1, 2.97], [6.18, 7.96, 0.27], [8.65, 5.43, 7.33], [5.21, 8.98, 11.64], [12.27, 6.05, 8.04], [1.38, 6.43, 7.78], [10.18, 5.17, 11.34], [10.95, 6.97, 4.76], [0.62, 3.54, 15.13], [0.8, 15.27, 13.21], [7.27, 3.32, 10.05], [12.91, 5.16, 13.82], [0.57, 10.16, 8.11], [4.22, 8.74, 8.23], [6.71, 11.2, 13.72]], "Te": [[6.25, 3.58, 1.93], [7.04, 4.85, 14.18], [4.03, 1.88, 7.49], [9.38, 4.64, 4.64], [7.01, 7.3, 6.02], [7.35, 13.05, 12.0], [14.09, 11.83, 11.64], [12.07, 13.08, 7.62], [14.79, 13.2, 13.95], [3.81, 9.87, 5.93], [6.3, 9.78, 9.39], [4.25, 6.37, 14.74], [8.72, 1.23, 1.11], [9.8, 12.57, 3.92], [13.32, 5.82, 5.69], [4.14, 6.63, 11.25], [9.03, 1.46, 10.73], [0.8, 12.73, 7.87], [14.03, 9.17, 15.24], [7.07, 0.01, 4.39], [11.19, 3.89, 9.17], [12.31, 1.68, 3.56], [1.43, 0.73, 6.6], [10.85, 2.6, 5.74], [4.45, 6.06, 8.25], [14.98, 12.63, 4.54], [9.84, 10.62, 5.97], [10.46, 12.6, 14.84], [2.14, 9.02, 9.89], [2.5, 3.59, 13.33], [3.63, 13.15, 15.28], [14.17, 7.14, 9.49], [11.86, 6.98, 2.09], [10.92, 14.74, 1.23], [12.71, 0.3, 8.3], [12.39, 9.62, 5.04], [0.89, 8.61, 6.05], [1.7, 5.2, 5.18], [9.41, 3.44, 13.23], [13.44, 9.79, 8.98], [3.39, 12.83, 8.9], [0.91, 5.24, 11.69], [11.4, 7.03, 12.72], [15.14, 9.44, 12.57], [13.9, 3.78, 11.83], [7.61, 11.42, 0.86], [5.81, 2.51, 4.46], [14.29, 8.29, 2.92], [11.51, 3.62, 0.11], [13.47, 3.89, 2.32], [8.12, 6.56, 1.38], [8.5, 0.21, 8.17], [5.38, 14.08, 2.55], [6.69, 15.07, 0.16], [7.41, 8.66, 13.25], [8.45, 8.32, 3.75], [7.87, 5.91, 10.37], [1.93, 9.35, 2.67], [1.0, 0.4, 2.2], [1.42, 9.75, 15.26], [3.4, 15.18, 13.47], [5.36, 9.99, 1.71], [9.49, 13.02, 8.8], [6.21, 11.37, 5.94], [10.51, 9.35, 1.4], [15.17, 3.1, 6.08], [13.69, 12.57, 2.05], [5.08, 3.05, 11.41], [0.58, 0.54, 10.72], [4.55, 5.66, 5.35], [5.03, 13.7, 6.86], [2.13, 12.06, 3.6], [13.17, 0.02, 10.99], [10.29, 7.74, 7.6], [10.12, 13.08, 12.07], [2.79, 6.13, 1.74], [0.21, 3.82, 8.73], [14.93, 6.01, 15.28], [6.92, 2.99, 7.52], [2.09, 3.14, 1.98], [4.36, 2.03, 0.62], [14.58, 1.33, 14.83], [4.24, 0.78, 10.05], [2.86, 15.29, 4.18], [4.15, 11.0, 13.17]]}}, "density": {"method": "The volume that VASP's r²SCAN+rVV10 gave after the learned potential's quench.", "known_error": "It was about 4% under the measured density in 32 chalcogenide glasses and films.", "g_per_cm3": 5.49}, "thermal_conductivity": {"method": "Calculated by the harmonic theory of Allen and Feldman, in r²SCAN+rVV10 without spin, by our plane-wave PAW DFT code. That relaxed the cell's atoms again at its volume, to 0.003 eV/Å, and found its force constants by perturbation theory, at 300 eV and Γ. They were interpolated to 4×4×4 wavevectors. The long-ranged forces of the Born charges are left out in this cell, where the filled and empty levels at that k-point, which may be a defect's, lie within 0.5 eV, and the levels there are smeared by 0.05 eV. A mode's diffusivity sums its couplings to the others by the heat flux, and we gave that sum's delta function a Gaussian's standard deviation of 0.26 meV, which is four spacings of the lower half of the modes. The modes have Bose–Einstein statistics, and the structure is frozen at every temperature. Anharmonicity, the long free paths of sound waves, any electrons' heat and a film's interfaces are left out.", "known_error": "It usually reads low, and it failed its check on changes. For about 35 chalcogenide glasses and films at room temperature, it gave a median of about 0.75 of the measured value, and 0.6 to 1.15 for eight in ten. Most bulk selenides read about 0.7, as did Ge₂Sb₂Te₅, the best-measured film, while one laboratory's films and two Te-rich glasses mostly read high. It followed the changes among bulk Ge–Ga–Se glasses, but among like tellurides it did worse than assuming none. Other temperatures are unchecked, and many such glasses soften or crystallise below 600 K.", "at_300_k_w_per_m_k": 0.125, "along_x_y_and_z_at_300_k_w_per_m_k": [0.122, 0.121, 0.131], "by_temperature_w_per_m_k": {"100 K": 0.118, "150 K": 0.122, "200 K": 0.124, "250 K": 0.124, "300 K": 0.125, "400 K": 0.125, "500 K": 0.125, "600 K": 0.125}}, "run_times": ["r²SCAN+rVV10 relaxation, perturbation theory and Allen–Feldman sums in our DFT code (100 atoms): 4,066 s on 16 vCPUs (AMD EPYC)."]}